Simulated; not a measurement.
{"formula": "Na3Tl3VI8", "space_group": "R-3m", "property": "relaxed structure and formation energy", "method": {"name": "r²SCAN+U+rVV10 (U = 1 eV on V)", "program": "our DFT code", "known_error": "On oxides and halides with a U in our tests, it missed measured formation enthalpies by 0.03 eV per atom and volumes by 2% on average. Its competing phases and elements may have used any of our builds. Put on one zero, their energies agreed within 0.13 meV per atom in nine of ten, but about one magnetic run in fifty ended in another state."}, "notes": ["A learned potential took the relaxation's first steps, and DFT finished it. No distortion of lower symmetry was looked for, except any that an order of spins or orbitals brings, so the crystal may be unstable against one.", "The values with spin–orbit coupling rest on a further run, with no atom moved and the spins started along c. All the others leave it out. In our tests on six compounds, our DFT code and VASP differed by 0.01 eV per atom on average in the coupling's effect on the formation energy.", "The hull is built from a list of measured and predicted phases of these elements, in the same method. Most of those were relaxed by a learned potential and then loosely by DFT, which in a few left the potential's cell as it was.", "The energies of the metals with a U, and of O₂, F₂ and Cl₂, each have a shift that is fitted to measured formation enthalpies.", "A label such as I1 counts that element's sites, in the structure's order.", "The formation energy is relative to bcc Na, hcp Tl, V's fitted energy and solid I₂.", "Our list of phases has no other structure of this formula, so none was compared.", "Its gap is called direct or indirect in the zone of the magnetic cell, which is twice as large as the crystal's primitive cell and folds its bands.", "In our tests on five chlorides and bromides, the gap in r²SCAN with a U was up to 1.5 eV too narrow.", "With spin–orbit coupling a gap in r²SCAN+U+rVV10 is usually too narrow, so it needn't be nearer the real one than the gap without.", "r²SCAN+U+rVV10 can choose the wrong magnetic order, or give one to a crystal that really has none."], "caution": "Some of these results are doubtful; see the notes after them.", "structure": {"cell": {"a": 9.076, "c": 24.224}, "sites": [["Na", "9d", 0.5, 0, 0.5], ["Tl", "9e", 0.5, 0, 0], ["V", "3b", 0, 0, 0.5], ["I", "6c", 0, 0, 0.2405], ["I", "18h", 0.1534, 0.8466, 0.5683]], "relaxed_in": "r²SCAN+U+rVV10 (U = 1 eV on V)", "before_relaxation": {"source": "a calculated one from the Alexandria database", "space_group": "R-3m", "cell": {"a": 9.302, "c": 24.448}, "sites": [["Na", "9d", 0.5, 0, 0.5], ["Tl", "9e", 0.5, 0, 0], ["V", "3b", 0, 0, 0.5], ["I", "6c", 0, 0, 0.2406], ["I", "18h", 0.1485, 0.8515, 0.5669]]}}, "values": {"formation_energy_eV_per_atom": -0.993, "energy_above_hull_meV_per_atom": 42, "band_gap_eV": 2.77, "gap_is_direct": false, "least_direct_gap_eV": 2.85, "density_g_per_cm3": 5.04, "volume_Å3_per_atom": 38.4, "magnetic_order": "antiferromagnetic", "kind_of_order_is_decided_in_this_method": false, "net_moment_μB_per_formula_unit": 0.0, "formation_energy_with_spin_orbit_eV_per_atom": -0.95, "band_gap_with_spin_orbit_eV": 2.59, "dimensions_of_bonding": 3, "is_polar": false, "nearest_neighbours_Å": {"V–I": 2.93, "Na–I": 3.17, "Tl–I": 3.45}, "neighbours": {"Na": "6 I (2 at 3.17 and 4 at 3.19 Å) [NaI₆ octahedron, angles 80 to 100°]", "Tl": "6 I (2 at 3.45 and 4 at 3.47 Å) [TlI₆ octahedron, angles 74 to 106°]", "V": "6 I at 2.93 Å [VI₆ octahedron]", "I1": "3 Na at 3.17 Å and 3 Tl at 3.45 Å", "I2": "1 V at 2.93 Å, 2 Na at 3.19 Å and 2 Tl at 3.47 Å"}, "lowest_mixture_of_other_formulas": [{"formula": "Tl4VI6", "space_group": "P4/mnc", "share_of_atoms": 0.55, "formation_energy_eV_per_atom": -0.741, "structure_is_by_analogy": true}, {"formula": "NaI", "space_group": "Fm-3m", "share_of_atoms": 0.4, "formation_energy_eV_per_atom": -1.472, "structure_is_from": "the Materials Project"}, {"formula": "VI2", "space_group": "P-3m1", "share_of_atoms": 0.05, "formation_energy_eV_per_atom": -0.774, "structure_is_from": "the Materials Project"}], "energy_above_that_mixture_meV_per_atom": 42}, "notes_on_the_results": {"notes": ["Through its 6 I, Na shares edges with 4 Na, 4 Tl and 2 V, and corners with 6 Tl. Through its 6 I, Tl shares edges with 4 Na, 4 Tl and 2 V, and corners with 6 Na. Through its 6 I, V shares edges with 6 Na and 6 Tl.", "The magnetic order is undecided, since the lowest states are too close to rank with confidence. The spins lie 9.1 Å or more apart and hardly couple, so they would be paramagnetic at all but the lowest temperatures.", "The gap depends on the order: in r²SCAN+U+rVV10 and on the same k-points, another state, with a net moment of 3.0 μB per formula unit, has a gap that is 0.10 eV narrower.", "Occupations of the d shells' natural orbitals, out of 1 for each spin, with U = 1 eV on V: V, majority 0.99 × 3, 0.18 × 2 and minority 0.12 × 2, 0.03 × 2, 0.02.", "Its band edges weren't searched for again with spin–orbit coupling, so its gap with that may be too wide."]}, "run_times": {"relaxation_and_ground_state": ["The learned potential PET-OMat, first guess at the structure, which DFT may not use (15 atoms): 12 s on 4 vCPUs (AMD EPYC).", "Our DFT code, r²SCAN+U+rVV10 single point, 4 runs (15 atoms): from 21 s (16 k-points, light settings) to 40 s (16 k-points, spin-polarised) on 4 vCPUs (Intel Xeon), summing to 2.2 min.", "Our DFT code, r²SCAN+U+rVV10 single point, 3 runs (30 atoms, spin-polarised, light settings): from 14 s (8 k-points) to 24 s (16 k-points) on 16 vCPUs (Intel Xeon), summing to 53 s.", "Our DFT code, r²SCAN+U+rVV10 relaxation, 3 runs (spin-polarised): from 17 s (15 atoms, 16 k-points, 5 steps) to 52 s (30 atoms, 32 k-points, 2 steps) on 16 vCPUs (Intel Xeon), summing to 91 s.", "Our DFT code, r²SCAN+U+rVV10 single point with band energies, 4 runs (30 atoms, spin-polarised): from 33 s (8 k-points, bands at 9 k-points) to 1.9 min (32 k-points, bands at 58 k-points) on 16 vCPUs (Intel Xeon), summing to 5.4 min.", "Our DFT code, r²SCAN+U+rVV10+SOC single point with band energies (30 atoms, 8 k-points, bands at 9 k-points): 1.9 min on 16 vCPUs (Intel Xeon).", "Together these used 2.8 vCPU-hours."]}}